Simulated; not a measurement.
{"formula": "Y3C2", "space_group": "P-3m1", "property": "plasma frequency and Fermi velocity", "method": {"name": "r²SCAN+rVV10", "program": "The DFT code and BoltzTraP2 26.3.1", "known_error": "In our tests on 28 metals, its plasma frequencies missed the measured ones by 13% in the median and were mostly too high, most of all in the magnets Fe and FeSn, at 1.7 and 2.6 times the measured."}, "notes": ["BoltzTraP2 interpolated the bands from 714 irreducible k-points. The sums over the Fermi surface are at 300 K, without spin–orbit coupling, averaged over magnetic domains. The plasma frequency is Drude's, unscreened. All electrons are taken to have one mean free path λ, which isn't calculated. Correlations that make electrons heavier are left out.", "These are the figures of the magnetic order that is given, and can change much with that order."], "caution": "Some of these results are doubtful; see the notes after them.", "structure": {"cell": {"a": 3.635, "c": 9.087}, "sites": [["Y", "1a", 0, 0, 0], ["Y", "2d", "1/3", "2/3", 0.2999], ["C", "2d", "1/3", "2/3", 0.8254]], "relaxed_in": "r²SCAN+rVV10", "starting_structure": "a calculated one from the Alexandria database"}, "values": {"plasma_frequency_eV": 0.65, "rms_fermi_velocity_1e5_m_per_s": 1.59, "resistivity_times_mean_free_path_1e-16_ohm_m2": 202, "lowest_plasma_frequency_eV": 0.51, "highest_plasma_frequency_eV": 0.7, "resistivity_times_mean_free_path_along_best_axis_1e-16_ohm_m2": 174, "resistivity_times_mean_free_path_along_worst_axis_1e-16_ohm_m2": 302}, "ground_state": {"method": "r²SCAN+rVV10", "program": "dft", "energy_above_hull_meV_per_atom": null, "magnetic_order": "antiferromagnetic"}, "notes_on_the_results": {"notes": ["The plasma frequency is 0.70 eV in the ab plane and 0.51 along c, with a root mean square of 0.65. On their own k-mesh, these sums have 0.13 states per eV and atom at the Fermi level.", "The resistivity times λ is 174 × 10⁻¹⁶ Ω m² in the ab plane and 302 along c, with a harmonic mean of 202.", "In this method it has few carriers, whose number rests on a slight overlap of the bands, so these figures are only rough.", "The remaining notes are on the crystal's structure and ground state.", "The spin density's absolute value adds up to 0.61 μB per formula unit, and the moments within atomic spheres, without their signs, to 0.06. Before it's relaxed, this state lies 7.1 meV per atom below the one without spin. DFT often gives a metal weak moments that the real one lacks, so this one's may not be real.", "In its magnetic order, a distortion strains the crystal by up to 0.6% and shifts atoms by up to 0.03 Å, which is averaged out in the structure that is given.", "Another pattern of the spins is too close in energy to rank, so the pattern is in doubt, and with it the bands near the Fermi level.", "The energy above the hull has no value, since the competing phases weren't searched for spins that no one atom holds, which could lower them too."]}, "run_times": {"this_property": ["r²SCAN+rVV10 single point with band energies (10 atoms, 576 k-points, bands at 105 k-points, spin-polarised): 2.3 min on 4 vCPUs (Intel Xeon).", "r²SCAN+rVV10 single point with band energies, 4 runs (10 atoms, 576 k-points, spin-polarised): from 37 s (bands at 714 k-points) to 49 s (bands at 280 k-points) on 16 vCPUs (Intel Xeon), summing to 2.8 min.", "BoltzTraP2, band interpolation and Boltzmann transport, 3 runs (10 atoms, 10 bands): from 5 s (105 irreducible k-points) to 7 s (714 irreducible k-points) on 4 vCPUs, summing to 17 s.", "Together these used 55 vCPU-minutes."]}}